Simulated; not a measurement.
{"title": "Cl• breaking the last Si–Si back bond of (*Si)SiF₃, on Si(100)-(2×1), with one F on each dimer atom (after 2 F₂)", "sort": "a radical's attack on the last back bond", "process": "chemical etching, by neutral molecules or atoms in a vacuum, with no ions, light or solvent", "equation": "(*Si)SiF₃ + Cl(g) → *Si• + SiClF₃(g)", "notation": "A star marks an atom that is bound to the rest of the solid, a dot a dangling bond, and (g) one molecule or atom in the gas.", "surface": "Si(100)-(2×1), with one F on each dimer atom. The surface had already been through (*Si)₂(*SiF)SiF + F₂(g) → (*Si)₂SiF₂ + *SiF₂. Then came (*Si)₂SiF₂ + F₂(g) → (*Si)SiF₃ + *SiF. Each earlier step gave the lowest such product that a search found, whatever its barrier.", "molecules": ["Cl, chlorine atom"], "series": [{"series": "A radical breaks one of a surface atom's bonds (the surface: Si(100)-(2×1), with one F on each dimer atom; the site: 1; the bond: to *Si (a back bond); the atom's end groups: F₃; the atom's bonds to the solid: 1; the atom that the radical attacks: the reacting one; the earlier steps: 2 × F₂)", "what_changes": "the etchant", "here": "Cl"}, {"series": "A radical breaks one of a surface atom's bonds (the etchant: Cl; the atom's end groups: F₃; the atom's bonds to the solid: 1; the atom that the radical attacks: the reacting one; the earlier steps: 2 × F₂; the kind of bond: one to the solid)", "what_changes": "the surface and its site", "here": "Si(100)-(2×1), with one F on each dimer atom; site 1; (*Si)SiF₃; bond to *Si (a back bond)"}, {"series": "A radical breaks one of a surface atom's bonds (the etchant: Cl; the surface: Si(100)-(2×1), with one F on each dimer atom; the site: 1; the atom's end groups at first: F; the atom that the radical attacks: the reacting one; the kind of bond: one to the solid; the earlier steps' gas: F₂)", "what_changes": "the number of earlier steps on that atom", "here": "2, (*Si)SiF₃, bond to *Si (a back bond)"}], "method": {"slab": "The slab was cut from the bulk crystal, with 7 atomic layers and an H-capped back. The lowest 2 layers and their H are held. For this record DFT relaxed all but the 32 held atoms of the slab's 84 (Si₅₆H₁₆F₁₂), in a periodic cell of 10.87 by 10.87 Å at 90° (1.18 nm²) that is 27.5 Å high.", "dft": "Plane-wave PAW DFT, with a cutoff of 570 eV (around which the plane waves fade out), a 2×2 mesh of k-points shifted from Γ by 0.5 and 0.5 of a step, Gaussian smearing of 0.01 eV and a dipole correction. Each gas is one molecule in a box, at the same cutoff. Structures were converged on r²SCAN+rVV10's own forces, to 0.03 eV/Å unless a doubt says otherwise, by our optimiser, in which a learned potential only chooses the next point. Each energy is then a single point with a search for lower electronic states, magnetic ones included. The values in HSE06-D3(BJ), rev-vdW-DF2 and RPBE are such single points on r²SCAN+rVV10's structures, and not those methods' own minima or saddles. RPBE has no dispersion term, so can put a state that dispersion binds, as it does a large adsorbed molecule, far too high.", "search": "Paths were searched with the potential PET-MAD (PET-MAD-S 1.6, learned from r²SCAN without spin), with D3(BJ) added. From 1 choice of reacting atoms it relaxed 97 poses with the bonds half made, tried to climb from 4 of them to saddles, and drove the bonds from 10 other starts, and found 13 paths, repeats included. The lowest paths, if any, were then tried in DFT. Each saddle has a negative curvature in DFT, and was followed down on both sides. A lower path, or another reaction altogether, may exist. Any barrier between the gas and the path's start wasn't searched for in DFT. Beside those counts, a second search from 23 new starts, with another learned potential, offered DFT no further path. Paths that begin after some other reaction were refused. The lowest product was also sought by a second search, from new starts. DFT's best path from those searches strayed from the named mechanism, with its top at -0.52 eV from the reactants apart in r²SCAN+rVV10. In a further try DFT led the etchant to the bond along 5 open lines, which PET-MAD had helped to choose. On a line, one of the etchant's atoms was held near points 0.2 Å apart while the rest relaxed roughly, and was then let go. Saddles were sought freely from the humps of any line that ended as asked. Of 5 starts, 4 gave the step's new bonds with no other change, and 1 took the etchant to another atom or bond. The path that is given came from that try.", "clusters": "A value “on a cluster” is the slab's in HSE06-D3(BJ), plus the named method's less HSE06-D3(BJ)'s on H9ClF3Si5, which is cut from each structure around the reacting atoms, with H on its 9 cut bonds. A gas is its own cluster. Those runs are the DFT code's, all-electron and scalar-relativistic, with the functionals in x2c-TZVPPall with added diffuse functions, and with no counterpoise correction. CCSD(T) is on restricted Hartree–Fock orbitals, with a frozen core and frozen natural orbitals, in x2c-TZVPPall, and MP2 adds the step to x2c-QZVPPall with diffuse functions, without extrapolating. Whatever the cluster leaves out, such as most of a molecule's binding by dispersion, stays the hybrid's. As a test of the cut, the change from r²SCAN+rVV10 to HSE06-D3(BJ) in the barrier differs by 0.04 eV between cluster and slab, or 32% of that value.", "zero_point_terms": "They are harmonic, from the vibrations of 9 atoms at and around the reacting bonds, with all the others held.", "warnings": "The optimiser's points go through the program's interface for dynamics, which can warn of a trajectory's energy whenever the search jumps to an unrelated structure. A real change of electronic state at a given structure shows against its single point, and is then listed as a doubt."}, "known_errors": ["For five abstractions of H from silanes and germane by H or Br atoms in the gas, whose measured activation energies are 0.03 to 0.22 eV, r²SCAN+rVV10 and HSE06-D3(BJ) gave no barrier, and CCSD(T) on r²SCAN+rVV10's paths was 67% too low, so all missed our mark. The highest step of one atom's removal didn't predict the measured activation energies of eight whole etches of Si and SiO₂, and missed our mark. Three of those, all by halogens or their atoms, had a stage for which no path to a stable product was found, and the other five were off by 0.8 eV on average (about 80%).", "In a random 44 steps with a whole barrier, a harder search from another seed moved that by a mean 0.04 eV (3%), and lowered no highest saddle by over 0.05 eV, but in two it found only a barrier 0.3 or 0.5 eV (5 or 48%) higher. Of eight with a partial or stray path, it lowered one by 1.05 eV (75% of those barriers' mean). Of 11 with no barrier, it gave a saddle in one. ", "Energies are electronic ones, extrapolated to no smearing, with no zero-point, thermal or entropy terms and no spin–orbit coupling. They hold for this slab and coverage, and the slab's size wasn't varied for this case.", "A surface that earlier steps prepared may not be in its lowest form. ", "The earlier steps leave the group in a pit, where its neighbours' new atoms can press on it, and its leaving relieves that strain. ", "A radical's barrier depends on the side from which it comes, and even a harder search can miss the best side. "], "doubts": ["Semilocal DFT spreads an unpaired electron too widely, which usually lowers a radical's barriers, and can remove them.", "Spin–orbit coupling is left out. It lowers a free halogen atom more than a bound one, so energies from the gas are too low, slightly for Cl and most for I.", "Some of these results are doubtful; see the notes after them."], "reacting_bonds": {"mechanism_searched": "The radical binds to the reacting Si atom, and the bond parts. An attack on the bond's other atom is another step.", "site_and_mechanism": "directly", "bonds_to_form": ["Si49–Cl85"], "bonds_to_break": ["Si49–Si41"]}, "outcome": "One saddle was found on the path. The step's largest rise is from the path's end to the products apart. A free etchant may well be drawn to another atom first.", "values": [{"quantity": "barrier", "definition": "The energy of the saddle less that of the path's start.", "eV": {"r²SCAN+rVV10": 0.14, "CCSD(T) on a cluster": 0.49, "HSE06-D3(BJ)": 0.39, "rev-vdW-DF2": 0.05, "RPBE": 0.17, "ωB97M-V on a cluster": 0.43}, "agreement": "The slab's 3 methods with dispersion span 0.34 eV, or 243% of r²SCAN+rVV10's value.", "zero_point_term_to_add_eV": {"r²SCAN+rVV10": -0.01}}, {"quantity": "saddle's energy from the gas", "definition": "The energy of the saddle less that of the reactants apart. It's negative where the saddle lies below the gas's level.", "eV": {"r²SCAN+rVV10": -0.03, "CCSD(T) on a cluster": 0.38, "HSE06-D3(BJ)": 0.26, "rev-vdW-DF2": -0.16, "RPBE": 0.16, "ωB97M-V on a cluster": 0.31}, "agreement": "The slab's 3 methods with dispersion disagree on the sign, and span 0.42 eV. CCSD(T) on a cluster has the opposite sign to r²SCAN+rVV10. ωB97M-V on a cluster has the opposite sign to r²SCAN+rVV10.", "zero_point_term_to_add_eV": {"r²SCAN+rVV10": 0.0}}, {"quantity": "reverse barrier", "definition": "The energy of the saddle less that of the path's end.", "eV": {"r²SCAN+rVV10": 2.82, "CCSD(T) on a cluster": 3.15, "HSE06-D3(BJ)": 3.06, "rev-vdW-DF2": 2.62, "RPBE": 3.04, "ωB97M-V on a cluster": 3.1}, "agreement": "The slab's 3 methods with dispersion span 0.44 eV, or 16% of r²SCAN+rVV10's value.", "zero_point_term_to_add_eV": {"r²SCAN+rVV10": -0.04}}, {"quantity": "largest rise", "definition": "Each method's own largest rise from one state to a later one, between the reactants and the products, among the states that it calculated. In r²SCAN+rVV10 it's from the path's end to the products apart.", "eV": {"r²SCAN+rVV10": 0.5, "CCSD(T) on a cluster": 0.49, "HSE06-D3(BJ)": 0.44, "rev-vdW-DF2": 0.37, "RPBE": 0.17, "ωB97M-V on a cluster": 0.43}, "agreement": "The slab's 3 methods with dispersion span 0.13 eV, or 26% of r²SCAN+rVV10's value.", "zero_point_term_to_add_eV": {"r²SCAN+rVV10": -0.02}}, {"quantity": "adsorption energy", "definition": "The energy of the path's start less that of the reactants apart. It's negative where the gas binds, before it reacts. Only places near the reacting sites were searched.", "eV": {"r²SCAN+rVV10": -0.17, "CCSD(T) on a cluster": -0.11, "HSE06-D3(BJ)": -0.12, "rev-vdW-DF2": -0.22, "RPBE": -0.01, "ωB97M-V on a cluster": -0.13}, "agreement": "The slab's 3 methods with dispersion agree on the sign, and span 0.10 eV, or 59% of r²SCAN+rVV10's value.", "zero_point_term_to_add_eV": {"r²SCAN+rVV10": 0.01}}, {"quantity": "reaction energy", "definition": "The energy of the products apart less that of the reactants apart. It's negative where the step releases energy. The surface after was relaxed from this path's end, and may not be in its lowest form.", "eV": {"r²SCAN+rVV10": -2.35, "CCSD(T) on a cluster": -2.37, "HSE06-D3(BJ)": -2.35, "rev-vdW-DF2": -2.42, "RPBE": -3.16, "ωB97M-V on a cluster": -2.38}, "agreement": "The slab's 3 methods with dispersion agree on the sign, and span 0.07 eV, or 3% of r²SCAN+rVV10's value. RPBE, without dispersion, has the same sign as r²SCAN+rVV10.", "zero_point_term_to_add_eV": {"r²SCAN+rVV10": 0.01}}, {"quantity": "reaction energy before anything leaves", "definition": "The energy of the path's end less that of the reactants apart.", "eV": {"r²SCAN+rVV10": -2.85, "CCSD(T) on a cluster": -2.77, "HSE06-D3(BJ)": -2.79, "rev-vdW-DF2": -2.79, "RPBE": -2.88, "ωB97M-V on a cluster": -2.8}, "agreement": "The slab's 3 methods with dispersion agree on the sign, and span 0.06 eV, or 2% of r²SCAN+rVV10's value. RPBE, without dispersion, has the same sign as r²SCAN+rVV10.", "zero_point_term_to_add_eV": {"r²SCAN+rVV10": 0.03}}, {"quantity": "desorption energy of what leaves", "definition": "The energy of the products apart less that of the path's end. It includes the surface's relaxation afterwards, and no barrier to it was searched for.", "eV": {"r²SCAN+rVV10": 0.5, "CCSD(T) on a cluster": 0.41, "HSE06-D3(BJ)": 0.44, "rev-vdW-DF2": 0.37, "RPBE": -0.28, "ωB97M-V on a cluster": 0.42}, "agreement": "The slab's 3 methods with dispersion agree on the sign, and span 0.13 eV, or 26% of r²SCAN+rVV10's value. RPBE, without dispersion, has the opposite sign to r²SCAN+rVV10.", "zero_point_term_to_add_eV": {"r²SCAN+rVV10": -0.02}}], "rate_constants": {"about": "log₁₀ of rates in s⁻¹ over one saddle at one site, by harmonic transition-state theory. Each takes its method's energies, and r²SCAN+rVV10's quantum vibrations of the atoms that the zero-point terms cover, with those under 50 cm⁻¹ raised to that. The spread is that of the methods with dispersion. It isn't the whole error, since tunnelling, other paths, anharmonic motion and the other atoms' entropy are left out. None is given where a barrier is too low for the theory, or from a molecule that the method binds by under 3kT. They haven't been checked against measurements, and aren't rates of growth or etching.", "tables": [{"of": "From the gas over the saddle. It's for a free site and an ideal gas at 1 Torr, and holds while adsorbed molecules mostly desorb again. None is given where they would mostly fill the site.", "rates": [{"celsius": 25, "log10_per_second": {"r²SCAN+rVV10": 4.7, "CCSD(T) on a cluster": -2.3, "HSE06-D3(BJ)": -0.3, "rev-vdW-DF2": null, "RPBE": 1.4, "ωB97M-V on a cluster": -1.1}}, {"celsius": 250, "log10_per_second": {"r²SCAN+rVV10": 4.5, "CCSD(T) on a cluster": 0.5, "HSE06-D3(BJ)": 1.6, "rev-vdW-DF2": null, "RPBE": 2.7, "ωB97M-V on a cluster": 1.2}}, {"celsius": 600, "log10_per_second": {"r²SCAN+rVV10": 4.5, "CCSD(T) on a cluster": 2.1, "HSE06-D3(BJ)": 2.8, "rev-vdW-DF2": null, "RPBE": 3.4, "ωB97M-V on a cluster": 2.5}}]}, {"of": "From the path's start over the saddle. The molecule can desorb instead, so this doesn't rank gases by how readily they react. Another stretch of the step rises by more than this barrier, so the whole step can be slower.", "rates": [{"celsius": 25, "log10_per_second": {"r²SCAN+rVV10": 9.9, "CCSD(T) on a cluster": 3.9, "HSE06-D3(BJ)": 5.7, "rev-vdW-DF2": 11.3, "RPBE": null, "ωB97M-V on a cluster": 4.9}, "spread_in_decades": 7.4}, {"celsius": 250, "log10_per_second": {"r²SCAN+rVV10": 10.9, "CCSD(T) on a cluster": null, "HSE06-D3(BJ)": null, "rev-vdW-DF2": 11.7, "RPBE": null, "ωB97M-V on a cluster": null}}]}, {"of": "Backwards from the path's end over the saddle. The molecule can desorb instead, so this doesn't rank gases by how readily they react.", "rates": [{"celsius": 25, "log10_per_second": {"r²SCAN+rVV10": -35.0, "CCSD(T) on a cluster": -40.6, "HSE06-D3(BJ)": -39.0, "rev-vdW-DF2": -31.7, "RPBE": null, "ωB97M-V on a cluster": -39.8}, "spread_in_decades": 8.9}, {"celsius": 250, "log10_per_second": {"r²SCAN+rVV10": -14.6, "CCSD(T) on a cluster": -17.8, "HSE06-D3(BJ)": -16.9, "rev-vdW-DF2": -12.8, "RPBE": null, "ωB97M-V on a cluster": -17.4}, "spread_in_decades": 5.0}, {"celsius": 600, "log10_per_second": {"r²SCAN+rVV10": -3.8, "CCSD(T) on a cluster": -5.7, "HSE06-D3(BJ)": -5.2, "rev-vdW-DF2": -2.7, "RPBE": null, "ωB97M-V on a cluster": -5.4}, "spread_in_decades": 3.0}]}]}, "notes": ["A separate search over sites and conformers found no product of this equation alone that lies more than 0.05 eV below this path's.", "In the potential, 10 of the 13 paths that were found reached the product with no saddle.", "HSE06-D3(BJ)'s values, and those on a cluster that build on them, are less sure, since the program warned of the saddle (gap may close, unstable filling)."], "states": {"about": "All of these are r²SCAN+rVV10's, unless a key names another method. An atom's number is its place in the cell, and a bonded neighbour is any atom within about 1.3 times the sum of the covalent radii, which at a saddle can be a mere contact. Energies count from the surface before the step, with any arriving gas far away. An imaginary wavenumber is from DFT's curvature along a direction that the optimiser's model gave, so its size is a lower limit. Bader's charges are left out where their basins were doubtful, and on a slab with covalent bonds between like atoms, where their signs can mislead. Löwdin's are on another scale, and are too positive by the electrons that their orbitals miss, as their mean shows. Atoms' moments are Hirshfeld's. A slab's gap and edges are those of the whole thin slab at its k-points, surface states and underside included, so they aren't the material's own. Those points omit Γ, so they can overstate even the slab's gap, and serve only to compare states. Where a molecule has no bound empty level, its LUMO is a state of its box. The dipole is the whole cell's, and is positive where its positive end is on top.", "in_order": [{"state": "the surface before the step", "is": "a minimum", "lengths_Å": {"Si49–Si41": 2.33}, "bonded_neighbours_Å": {"Si41": "Si49 2.33, Si50 2.35, Si34 2.36, Si37 2.37", "Si49": "F81 1.57, F73 1.59, F83 1.59, Si41 2.33"}, "loewdin_charges_e": {"Si41": -0.11, "Si49": 1.7, "mean of all atoms": 0.05}, "gap_eV": {"r²SCAN+rVV10": 1.62, "HSE06-D3(BJ)": 2.08}, "band_edges_from_the_vacuum_eV": {"r²SCAN+rVV10": {"highest_filled": -6.85, "lowest_empty": -5.24}, "HSE06-D3(BJ)": {"highest_filled": -7.24, "lowest_empty": -5.17}}, "dipole_e_Å": -1.06}, {"state": "the arriving gas", "is": "an atom of Cl", "bonded_neighbours_Å": {"Cl85": "none"}, "loewdin_charges_e": {"Cl85": 0.01, "mean of all atoms": 0.01}, "moments_muB": {"molecule": 1.0, "Cl85": 1.0}}, {"state": "the path's start", "is": "a minimum", "energy_eV": -0.17, "lengths_Å": {"Si49–Cl85": 3.64, "Si49–Si41": 2.34}, "bonded_neighbours_Å": {"Si41": "Si49 2.34, Si50 2.35, Si34 2.36, Si37 2.37", "Si49": "F81 1.56, F73 1.58, F83 1.59, Si41 2.34", "Cl85": "none"}, "loewdin_charges_e": {"Si41": -0.11, "Si49": 1.69, "Cl85": -0.06, "mean of all atoms": 0.05}, "moments_muB": {"cell": 1.0, "Cl85": 0.9}, "gap_eV": {"r²SCAN+rVV10": 0.04, "HSE06-D3(BJ)": 0.61}, "dipole_e_Å": -1.22}, {"state": "the saddle", "is": "a saddle", "energy_eV": -0.03, "lengths_Å": {"Si49–Cl85": 2.79, "Si49–Si41": 2.37}, "angles_deg": {"Si41–Si49–Cl85": 177}, "imaginary_wavenumber_per_cm": 186, "bonded_neighbours_Å": {"Si41": "Si34 2.35, Si50 2.35, Si49 2.37, Si37 2.38", "Si49": "F81 1.57, F73 1.58, F83 1.60, Si41 2.37", "Cl85": "none"}, "loewdin_charges_e": {"Si41": -0.12, "Si49": 1.7, "Cl85": -0.19, "mean of all atoms": 0.05}, "moments_muB": {"cell": 1.0, "Cl85": 0.62}, "gap_eV": {"r²SCAN+rVV10": 0.0, "HSE06-D3(BJ)": 0.01}, "dipole_e_Å": -1.43}, {"state": "the path's end", "is": "a minimum", "energy_eV": -2.85, "lengths_Å": {"Si49–Cl85": 1.99, "Si49–Si41": 4.69}, "bonded_neighbours_Å": {"Si41": "Si37 2.32, Si50 2.32, Si34 2.34", "Si49": "F81 1.56, F73 1.57, F83 1.58, Cl85 1.99", "Cl85": "Si49 1.99"}, "loewdin_charges_e": {"Si41": 0.04, "Si49": 1.9, "Cl85": -0.18, "mean of all atoms": 0.05}, "moments_muB": {"cell": 1.0, "Si41": 0.52}, "gap_eV": {"r²SCAN+rVV10": 0.89, "HSE06-D3(BJ)": 1.24}, "dipole_e_Å": -0.79}, {"state": "the surface after the step", "is": "a minimum", "bonded_neighbours_Å": {"Si41": "Si37 2.32, Si50 2.32, Si34 2.34"}, "loewdin_charges_e": {"Si41": 0.04, "mean of all atoms": 0.05}, "moments_muB": {"cell": 1.0, "Si41": 0.53}, "gap_eV": {"r²SCAN+rVV10": 0.92, "HSE06-D3(BJ)": 1.27}, "band_edges_from_the_vacuum_eV": {"r²SCAN+rVV10": {"highest_filled": -6.41, "lowest_empty": -5.49}, "HSE06-D3(BJ)": {"highest_filled": -6.69, "lowest_empty": -5.42}}, "dipole_e_Å": -0.96}, {"state": "the leaving gas", "is": "a molecule of SiClF₃", "lengths_Å": {"Si49–Cl85": 2.0}, "bonded_neighbours_Å": {"Si49": "F83 1.56, F73 1.56, F81 1.56, Cl85 2.00", "Cl85": "Si49 2.00"}, "loewdin_charges_e": {"Si49": 1.94, "Cl85": -0.21, "mean of all atoms": 0.07}, "homo_lumo_gap_eV": {"r²SCAN+rVV10": 8.66, "HSE06-D3(BJ)": 9.2}}]}, "structures": {"about": "Positions in Å of the reacting groups and the atoms that hold them, with the vacuum along +z. The minima and saddles are r²SCAN+rVV10's. The slab is periodic in its plane, so two bonded atoms may be printed a cell apart.", "the path's start": "Si34 2.75 8.23 12.44; Si37 5.33 5.40 12.38; Si41 4.17 6.92 13.79; Si49 2.85 6.69 15.70; Si50 6.05 7.75 14.93; F73 2.81 8.19 16.22; F81 3.41 5.78 16.84; F83 1.31 6.37 15.43; Cl85 0.60 6.70 18.57", "the saddle": "Si34 2.76 8.22 12.45; Si37 5.32 5.42 12.40; Si41 4.14 6.91 13.83; Si49 2.85 6.71 15.82; Si50 6.04 7.75 14.93; F73 2.88 8.25 16.20; F81 3.70 5.75 16.73; F83 1.36 6.38 15.35; Cl85 1.46 6.56 18.23", "the path's end": "Si34 2.72 8.17 12.45; Si37 5.41 5.42 12.29; Si41 4.22 6.85 13.67; Si49 1.36 5.85 17.26; Si50 5.96 7.67 14.97; F73 2.31 6.93 16.62; F81 2.17 4.53 17.47; F83 0.20 5.55 16.23; Cl85 0.62 6.49 19.00"}, "notes_on_the_results": {"doubts": ["One of the potential's lowest adsorbed complexes reacted as DFT relaxed it, by this step or another, so there may be a way with no barrier.", "The program warned of the electronic state or energy of the path's end (changed spin)."]}, "run_times": ["search for the lowest product with the learned potential PET-MAD and D3(BJ), 3 runs (82 to 85 atoms): 106 to 282 s each on 16 vCPUs (AMD EPYC, Intel Xeon).", "r²SCAN+rVV10 relaxation, with the learned potential PET-MAD choosing the steps, 16 runs (80 to 85 atoms): 30 to 2,310 s each on 16 vCPUs (AMD EPYC, Intel Xeon).", "r²SCAN+rVV10 single point, with a search for lower electronic states, 22 runs (80 to 85 atoms): 46 to 437 s each on 16 vCPUs (AMD EPYC, Intel Xeon).", "r²SCAN+rVV10 relaxation of a molecule in the DFT code, with the learned potential PET-MAD choosing the steps, 5 runs (1 to 5 atoms): 16 to 99 s each on 8 vCPUs (AMD EPYC, Intel Xeon).", "r²SCAN+rVV10 single point of a molecule in the DFT code, with a search for lower electronic states, 5 runs (1 to 5 atoms): 18 to 131 s each on 8 vCPUs (AMD EPYC, Intel Xeon).", "relaxations with the learned potential PET-MAD and D3(BJ) (84 atoms): 162 s on 8 vCPUs (AMD EPYC).", "search for the step's paths with the learned potential PET-MAD and D3(BJ) (85 atoms): 626 s on 16 vCPUs (AMD EPYC).", "starts for a second search with the learned potential PET-MAD and D3(BJ) (85 atoms): 113 s on 8 vCPUs (Intel Xeon).", "searches for saddles and their ends with a learned potential, and not DFT (85 atoms): 18 s on one shared H100.", "r²SCAN+rVV10 search for saddles and their ends in the DFT code, with the learned potential PET-MAD choosing the steps (85 atoms): 4,201 s on 16 vCPUs (AMD EPYC).", "first guesses at the step's saddles with the learned potential PET-MAD and D3(BJ) (85 atoms): 187 s on 16 vCPUs (AMD EPYC).", "relaxations with a learned potential, and not DFT (80 atoms): 4 s on one shared H100.", "checks of the proposed structures with the learned potential PET-MAD and D3(BJ) (85 atoms): 54 s on 8 vCPUs (AMD EPYC).", "rev-vdW-DF2 single point of a molecule in the DFT code, with a search for lower electronic states, 2 runs (1 to 5 atoms): 27 to 84 s each on 8 vCPUs (AMD EPYC).", "RPBE single point of a molecule in the DFT code, with a search for lower electronic states, 2 runs (1 to 5 atoms): 15 to 26 s each on 8 vCPUs (AMD EPYC).", "HSE06-D3(BJ) single point of a molecule in the DFT code, with a search for lower electronic states, 2 runs (1 to 5 atoms): 30 to 34 s each on 8 vCPUs (AMD EPYC).", "rev-vdW-DF2 single point, with a search for lower electronic states, 2 runs (84 atoms): 48 to 87 s each on 16 vCPUs (AMD EPYC, Intel Xeon).", "RPBE single point, with a search for lower electronic states, 2 runs (84 atoms): 48 to 130 s each on 16 vCPUs (AMD EPYC, Intel Xeon).", "HSE06-D3(BJ) single point, with a search for lower electronic states (84 atoms): 18 s on one H100.", "rev-vdW-DF2 single points on 4 structures in the DFT code, with a search for lower electronic states, 2 runs (85 atoms): 618 to 1,051 s each on 16 vCPUs (AMD EPYC, Intel Xeon).", "RPBE single points on 4 structures in the DFT code, with a search for lower electronic states, 2 runs (85 atoms): 783 to 1,270 s each on 16 vCPUs (Intel Xeon).", "HSE06-D3(BJ) single points on 4 structures in the DFT code, with a search for lower electronic states, 2 runs (85 atoms): 63 to 162 s each on one H100.", "r²SCAN+rVV10 force constants by finite differences in the DFT code, 10 runs (80 to 85 atoms): 437 to 2,032 s each on 16 vCPUs (AMD EPYC, Intel Xeon).", "r²SCAN+rVV10 force constants by finite differences in the DFT code, 2 runs (1 to 5 atoms): 99 to 150 s each on 8 vCPUs (AMD EPYC).", "search for open lines to the bond with the learned potential PET-MAD and D3(BJ) (85 atoms): 781 s on 16 vCPUs (AMD EPYC).", "r²SCAN+rVV10 search for a direct attack in the DFT code, with the learned potential PET-MAD choosing the steps, 5 runs (85 atoms): 2,264 to 24,048 s each on 16 vCPUs (AMD EPYC, Intel Xeon).", "HSE06-D3(BJ) single point, with a search for lower electronic states (84 atoms): 27 s on one H200.", "single points of a molecule or a capped cluster in HSE06-D3(BJ), ωB97M-V, r²SCAN+rVV10, in a triple-zeta basis, in the DFT code, 7 runs (1 to 18 atoms): 4 to 462 s each on 8 vCPUs (AMD EPYC, Intel Xeon).", "CCSD(T) of a molecule or a capped cluster in a triple-zeta basis, with MP2 in a quadruple-zeta one, in the DFT code, 4 runs (17 to 18 atoms): 49 to 4,718 s each on 16 vCPUs (AMD EPYC, Intel Xeon, Intel Xeon 6975P-C).", "CCSD(T) of a molecule or a capped cluster in a triple-zeta basis, with MP2 in a quadruple-zeta one, in the DFT code, 3 runs (1 to 13 atoms): 3 to 243 s each on 8 vCPUs (AMD EPYC)."]}